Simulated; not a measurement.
{"formula": "ZrTaZn4", "space_group": "F-43m", "property": "optical response and colour of a metal", "method": {"name": "r²SCAN", "program": "dft", "known_error": "In our tests on 21 metals, its reflectance near 633 nm missed the measured one by 4 percentage points in the median, but by 19 to 28 in copper, TiN and AuAl₂, and in an earlier test by 38 in VN."}, "notes": ["The spectrum is that of independent particles, without local fields or spin–orbit coupling. The free electrons' damping isn't calculated, but taken as 0.1 eV. The transitions between bands are smeared by 0.1 eV, and their lifetimes, which would smooth peaks and dips, are left out.", "A reflectance is a flat surface's at normal incidence, and the colour is that of its mirror reflection in daylight. They and ε are means over polarisations. The film is free-standing and has that mean ε, and the sunlight is AM1.5G. The sphere is far smaller than the wavelength, and a value for a range is a mean over photon energy. The dip is the lowest clear local minimum from 390 to 750 nm, and its place is only rough.", "These are the figures of the magnetic order that is given, and can change much with that order. The plasma energy and colour can be far off if the moments are false. Its magnetic order, with its orbitals, has less symmetry than the structure, and so adds to any difference between polarisations. Domains, or warmth, would average that part out.", "The lowest plasmon is taken as the first energy at which ε₁ rises through zero with an ε₂ under 2, or under 5 if that zero is sharp. The strongest peak of energy loss can lie far higher. Over 8 eV ε₁ often grazes zero, so the plasmon can be many eV wide, and another zero could have counted. Its energy hasn't been tested against measurement.", "The remaining notes are on the crystal's structure and ground state.", "The magnetic orders were compared without spin–orbit coupling, which is strong on Ta, and can change which is lowest.", "r²SCAN can give a metal moments that are too large, or that the real one lacks, and can choose the wrong order."], "caution": "The crystal's structure or ground state is in some doubt; see the notes after the results.", "structure": {"cell": {"a": 7.197}, "sites": [["Zr", "4a", 0, 0, 0], ["Ta", "4c", 0.25, 0.25, 0.25], ["Zn", "16e", 0.6245, 0.6245, 0.6245]], "relaxed_in": "r²SCAN", "starting_structure": "a calculated one from the Alexandria database"}, "values": {"unscreened_plasma_energy_of_free_electrons_eV": 2.79, "lowest_plasmon_eV": 15.35, "interband_onset_eV": null, "reflectance_percent": {"450 nm": 43, "550 nm": 51, "633 nm": 53, "650 nm": 55}, "permittivity_at_633_nm": {"ε1": -1.5, "ε2": 18}, "dip_in_reflectance": {"wavelength_nm": 430, "reflectance_percent": 42}, "interband_ε2": {"0.5 eV": 69, "0.75 eV": 46, "1 eV": 46, "1.25 eV": 30, "1.5 eV": 30, "2 eV": 17, "3 eV": 13, "5 eV": 9.4}, "plasmonic_quality_−ε1/ε2_at_633_nm": 0.08, "colour_CIELAB": {"L*": 76, "a*": -1, "b*": 7, "C*": 7}, "sunlight_absorbed_by_an_opaque_piece_percent": 44, "daylight_through_a_10_nm_film_percent": 27, "width_of_hyperbolic_range_eV": null, "absorption_of_a_small_sphere_in_water_um2_per_um3": {"400 to 700 nm": 16, "700 to 1350 nm": 4.7}, "mean_interband_ε2_from_800_to_2500_nm": 41}, "ground_state": {"method": "r²SCAN", "program": "dft", "energy_above_hull_meV_per_atom": 44, "magnetic_order": "antiferromagnetic"}, "notes_on_the_results": {"notes": ["The free electrons' plasma energy is 2.79 eV (2.8 at 43° from a, 2.8 at 35° from c and 2.7 at 55° from b). The mean ε₁ first rises through zero at 0.27 eV, but with an ε₂ of 126 that is too damped to count as a plasmon. The lowest zero that is sharp, or has little loss, is the plasmon at 15.35 eV.", "Up to 8 eV, the mean ε₂ of the transitions between bands has a local peak of 16 at 6.3 eV. It is already over 1 at 0.3 eV, the lowest energy that is looked at, so no onset is given. A clear window, in which it stays under 1 just above the plasmon, is looked for only where the plasmon lies under 5 eV.", "At 633 nm, depending on the polarisation, the reflectance runs from 51 to 54%, a contrast of 3 points.", "The absorption of a small sphere of it in water has no strong, clear peak between 0.5 and 5 eV, but rises to 46 μm² per μm³ by 5 eV. The sphere's plasmon needs ε₁ near −3.5 and a small ε₂.", "From 2.04 eV to 2.62 eV, ε₁ is negative for one polarisation and positive for another, and that is the widest of several such stretches. But to count as hyperbolic it has to be larger in size than ε₂ in both, and no such range is 0.05 eV wide. Within that stretch it comes nearest at 2.32 eV, where ε is −0.87 + 16i at 35° from a and 0.91 + 15i at 55° from a.", "The order of its spins splits polarisations that the structure makes alike, so its contrast between polarisations and any hyperbolic range may owe something to that order, and aren't given as values.", "The remaining notes are on the crystal's structure and ground state.", "In its magnetic order, a distortion strains the crystal by up to 0.8% and shifts atoms by up to 0.02 Å, which is averaged out in the structure that is given."]}, "run_times": {"this_property": ["r²SCAN single point with independent-particle optics (12 atoms, 500 k-points, 153 bands, k·p interpolation between the k-points, spin-polarised): 82 s on 16 vCPUs (AMD EPYC)."]}}